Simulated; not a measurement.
{"material": "amorphous Ga₀.₆Ta₀.₄O₁.₆₃N₀.₁₈ on 4H-SiC", "family": "amorphous insulators on GaN and silicon carbide", "design": {"channel": "4H-SiC", "host": "Ga", "guest": "Ta", "share": 0.4, "nitrogen": 0.1}, "what": "band alignment of amorphous Ga₀.₆Ta₀.₄O₁.₆₃N₀.₁₈ on 4H-SiC(0001)", "method": "The line-up is the mean of 10 stacks in r²SCAN, and the insulator's edges are the median of 6 vibrating cells in dielectric-dependent PBE0. All were quenched with the learned potential PET-MAD. The channel's edges are HSE06's, with spin–orbit coupling. The code is our DFT code, but for the channel's lattice and spin–orbit shift and the permittivity, which are VASP's. The interfaces are abrupt, with no interlayer. A stack has a gap if r²SCAN gives it over 0.3 eV at its one k-point. The others are averaged in, and the barriers are unsound if they are the majority. The optical permittivity is from r²SCAN in VASP.", "check_against_measurements": {"summary": "Barriers for holes were compared with 18 photoemission values from three groups, mostly of simple oxides on GaN. A change of insulator within one group's values was 0.63 eV off, against 1.03 eV for predicting no change, but among the metal oxides alone it was hardly better than predicting no change. Barriers for electrons failed the same check (1.6 eV off, no better than no change), and oxynitrides, the interface's own dipole and the other properties are unchecked.", "properties": {"barrier for holes": {"bar": "missed, with an error in a change of 0.63 eV, where 0.5 was allowed and predicting no change gives 1.03", "least_change_taken_as_resolved": "0.65 eV"}}, "failed": {"barrier for electrons": "an error in a change of 1.63 eV, against a bar of 0.50 and 1.60 for predicting no change"}}, "known_limit": "Against 12 measured cases on GaN and SiC, ten of this method's conduction edges were within about 0.8 eV, as often high as low. MgO's was about 3 eV too low, and that of an oxide of Al and Ti 1.5 eV too high. So a change in the barrier for electrons between insulators was no better than predicting none.", "caveats": ["By our own rule, a cell is partly crystallised if its cations' strongest Bragg peak is over half a perfect crystal's. Glassy ones have 0.15 to 0.4 of it, and some lie between.", "The hybrid's gaps of these glasses can miss those of real films by about 2 eV either way. Silica's is 9.9 eV against a measured 8.9 (Afanas'ev and Stesmans, 2000), and MgO's barriers on GaN are 2.3 eV for holes and 0.1 for electrons, against a measured 1.2 and 2.8 (Supardan and colleagues, 2019)."], "percent_of_stacks_with_a_gap": 100.0, "channel_gap_ev": 3.137, "values": {"electron_barrier_ev": 0.23, "hole_barrier_ev": 1.883, "insulator_gap_ev": 5.25, "density_g_cm3": 5.879, "optical_permittivity": 3.665}, "standard_errors_of_sampling": {"electron_barrier_ev": 0.109, "hole_barrier_ev": 0.083, "insulator_gap_ev": 0.056, "density_g_cm3": 0.083, "optical_permittivity": 0.056}, "partly_crystallised_but_counted_with_the_rest": {"stacks": "0 of 10", "cells_of_the_glass": "0 of 6"}, "definitions": "The barrier for holes is the channel's valence edge less the insulator's, and that for electrons is the insulator's conduction edge less the channel's. By our own rule, the glass's valence edge passes over one filled level for every 20 anions, which in oxides usually puts it 0.2 to 0.7 eV under the highest, and with nitrogen can put it further. Its conduction edge passes over up to as many empty levels that are spread over fewer than ten atoms.", "run_times": ["r²SCAN and HSE06 on the channel's crystal in our DFT code (8 atoms): 8 s on 16 vCPUs (Intel Xeon).", "melt, quench and vibrations of the glass with PET-MAD, 6 runs (112 atoms): 1,549 to 3,136 s each on 4 vCPUs (AMD EPYC).", "r²SCAN relaxation of the glass in our DFT code, 6 runs (112 atoms): 292 to 611 s each on 16 vCPUs (Intel Xeon).", "levels of the glass in our DFT code, once with HSE06 and twice with dielectric-dependent PBE0, 6 runs (112 atoms): 520 to 586 s each on 16 vCPUs (Intel Xeon).", "melt and quench of the insulator on the channel with PET-MAD, 10 runs (286 atoms): 770 to 1,953 s each on 16 vCPUs (AMD EPYC, Intel Xeon).", "r²SCAN relaxation of the stack in our DFT code, 10 runs (382 atoms): 213 to 625 s each on 16 vCPUs (Intel Xeon)."]}